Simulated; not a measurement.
{"formula": "CdCoFeF6", "space_group": "P4_2nm", "property": "magnetic ground state among collinear orders", "method": {"name": "r²SCAN+U (U = 2.3 eV on Co and 2.5 eV on Fe)", "program": "dft", "known_error": "On oxides and halides with a U in our tests, it told rightly whether a magnet has a net moment or is an antiferromagnet in 158 of 184, missed measured ordered moments by 0.3 μB on average, and gave an order to 10 of 11 that really have none. Its competing phases and elements may have used any of our builds. Put on one zero, their energies agreed within 0.13 meV per atom in nine of ten, but about one magnetic run in fifty ended in another state."}, "notes": ["The moments are spins alone, and a site's is that within a sphere whose radius is about 0.4 of its atom's shortest bond.", "In our tests on five chlorides and bromides, the gap in r²SCAN with a U was up to 1.5 eV too narrow. We have tested no fluoride, whose gap may be several eV too narrow."], "caution": "Some of these results are doubtful; see the notes after them.", "values": {"magnetic_order": "ferrimagnetic", "kind_of_order_is_decided_in_this_method": true, "net_moment_μB_per_formula_unit": 1.0, "magnetisation_T": 0.1, "site_moments_μB": {"Co": -2.64, "Fe": 3.48}, "list_of_orders": [{"order": "the ground state's order (spins opposed in all of the Co–Fe pairs at 3.34 Å, all at 3.80 Å and none of the Co–Co pairs at 4.84 Å)", "energy_meV_per_magnetic_atom": -13.9}, {"order": "spins opposed in none of the Co–Fe pairs at 3.34 Å, all at 3.80 Å and none of the Co–Co pairs at 4.84 Å", "energy_meV_per_magnetic_atom": -12.1}, {"order": "spins opposed in all of the Co–Fe pairs at 3.34 Å, half at 3.80 Å and all of the Co–Co pairs at 4.84 Å", "energy_meV_per_magnetic_atom": -9.6}, {"order": "parallel spins", "energy_meV_per_magnetic_atom": 0}]}, "structure": {"cell": {"a": 4.837, "c": 10.004}, "sites": [["Cd", "2a", 0, 0, 0], ["Co", "2a", 0, 0, 0.3327], ["Fe", "2a", 0, 0, 0.6668], ["F", "4c", 0.1821, 0.1821, 0.4968], ["F", "4c", 0.2034, 0.2034, 0.177], ["F", "4c", 0.2053, 0.2053, 0.8262]], "relaxed_in": "r²SCAN+U (U = 2.3 eV on Co and 2.5 eV on Fe)", "starting_structure": "a calculated one from the Alexandria database"}, "ground_state": {"method": "r²SCAN+U", "program": "dft", "energy_above_hull_meV_per_atom": 26}, "notes_on_the_results": {"notes": ["By their coarse meshes of k-points, the list's energies can be several meV off.", "Spins are opposed in all of the Co–Fe pairs at 3.34 Å and in all at 3.80 Å.", "This is the lowest state found from 16 collinear starts. The list's distances and energies, per Co or Fe atom, are from rougher runs with fewer k-points, on the structure relaxed from parallel spins. With the full k-points, and relaxed only where that promised a gain, this state lies 13.9 meV per Co or Fe atom below parallel spins. Relaxing this order promised next to no gain, so its structure is the one to which the parallel start relaxed. The list leaves out further states, from −8.6 up.", "The electrons with a U may settle in several states, and this is the lowest that a search found in this cell."]}}